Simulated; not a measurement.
{"formula": "KCuF3", "space_group": "I4/mcm", "property": "the electronic and static permittivities, Born charges and optical vibrations at Γ", "method": {"name": "the dielectric response, starting from the crystal as relaxed in r²SCAN+U (U = 3 eV on Cu)", "program": "our DFT code", "run_in": "r²SCAN+U, with HSE06's ε∞", "as_run": ["Our DFT code calculated the vibrations at Γ and the Born charges in r²SCAN+U, from the forces and the Berry phases with atoms moved, for the relaxed crystal, in its magnetic order. Perturbation theory here doesn't take that functional with spin, so the electronic permittivity is HSE06's, on the same structure. In our tests HSE06's electronic permittivity was 5% below the measured one in MnO, and 7 to 25% below PBEsol+U's in four oxides."], "by_quantity": ["birefringence: HSE06, on the structure from r²SCAN+U, of the electrons alone, at long wavelengths; in size", "electronic permittivity: HSE06, on the structure from r²SCAN+U", "refractive index: HSE06, on the structure from r²SCAN+U, of the electrons alone, at long wavelengths"], "in_general": "Perturbation theory gives the electronic permittivity and, except in most magnets, the Born charges. Where it can't take the ground state's functional, another stands in. Harmonic vibrations give the ions' part. Against measurements, r²SCAN's electronic permittivity was typically 5% off (HSE06's 2%), at worst 31% high or 66% low, and the top frequency 3%. Across 120 crystals, r²SCAN's static permittivity was typically 4% off below 20, and 21% above. Our DFT code gives the electrons' response and force constants. A repeat uses VASP. Our own scripts take slopes where runs give only forces or Berry phases, impose symmetry and sum rules, find the modes, and apply Gonze and Lee's formulas."}, "notes": ["Our DFT code calculated the vibrations at Γ and the Born charges in r²SCAN+U, from the forces and the Berry phases with atoms moved, for the relaxed crystal, in its magnetic order. Perturbation theory here doesn't take that functional with spin, so the electronic permittivity is HSE06's, on the same structure. In our tests HSE06's electronic permittivity was 5% below the measured one in MnO, and 7 to 25% below PBEsol+U's in four oxides."], "structure": {"cell": {"a": 5.825, "c": 7.854}, "sites": [["K", "4a", 0, 0, 0.25], ["Cu", "4d", 0, 0.5, 0], ["F", "4b", 0, 0.5, 0.25], ["F", "8h", 0.2287, 0.7287, 0]], "relaxed_in": "r²SCAN+U (U = 3 eV on Cu)", "starting_structure": "a measured one from the Crystallography Open Database"}, "values": {"electronic_permittivity": "2.34 (in HSE06, on the structure from r²SCAN+U)", "static_permittivity": 7.1, "refractive_index": "1.53 (in HSE06, on the structure from r²SCAN+U)", "birefringence": "0.023 (in HSE06, on the structure from r²SCAN+U)", "lowest_optical_vibration_at_Γ_in_cm⁻¹": "46 (in r²SCAN+U)", "highest_vibration_at_Γ_without_the_longitudinal_shift_in_cm⁻¹": "541 (in r²SCAN+U)", "highest_vibration_at_Γ_with_the_longitudinal_shift_in_cm⁻¹": 558}, "notes_on_the_results": {"notes": ["Electronic permittivity ε∞, with the ions held: 2.32 in the plane of a and b and 2.39 along c, with a mean of 2.34. Well below the gap and above the vibrations, the mean gives a refractive index of 1.530, and the birefringence is 0.023, with the higher index for a field along c.", "Born charges in e, as means over directions: K +1.19, Cu +2.18 (principal values +1.94, +2.29 and +2.30), F1 −1.11 (principal values −1.84, −0.75 and −0.75), F2 −1.13 (principal values −1.72, −0.84 and −0.82).", "Static permittivity, with the ions free and the cell held: 7.35 in the plane of a and b and 6.51 along c, with a mean of 7.07. Of the 4.73 that the ions add to the mean, 1.69 comes from the vibration at 125 cm⁻¹ (kinetic energy 73% K, 16% F and 11% Cu), 1.04 from that at 195 cm⁻¹ (57% Cu and 43% F) and 0.61 from that at 128 cm⁻¹ (75% K and 15% Cu). The polar vibrations' mean frequency, weighted by what each adds and taken over inverse squares, is 157 cm⁻¹.", "Optical vibrations at Γ, without the longitudinal shift, run from 46 to 541 cm⁻¹, and number 27. The lowest one's kinetic energy is 99% F, and the highest one's 100% F. With the field that a long polar wave brings, the highest frequency in any direction is 558 cm⁻¹, and that vibration's kinetic energy is 70% F and 29% Cu.", "For comparison, the crystal was relaxed again and calculated wholly in PBEsol, with a U of 7 eV on Cu. Its volume there is 0.5% larger. That gives a mean electronic permittivity of 2.64 and a static one of 8.57, with the lowest vibration at 4i cm⁻¹."]}, "run_times": {"this_calculation": ["Our DFT code, r²SCAN+U finite-difference Γ-point phonons with their ground state (20 atoms, 64 k-points, spin-polarised): 17 min on 16 vCPUs (Intel Xeon).", "Our DFT code, r²SCAN+U single point with Berry-phase polarisation (20 atoms, 100 k-points, spin-polarised): 58 s on 4 vCPUs (AMD EPYC).", "Our DFT code, r²SCAN+U single point with Berry-phase polarisation, 9 runs (20 atoms, 100 k-points, spin-polarised): 51 s to 2.9 min each on 16 vCPUs, summing to 16 min.", "Our DFT code, HSE06 single point (20 atoms, 3×3×3 k-mesh, spin-polarised): 53 s on 16 vCPUs (AMD EPYC).", "Our DFT code, HSE06 DFPT permittivity and Born charges with their ground state (20 atoms, 3×3×3 k-mesh, spin-polarised): 7.9 min on 32 vCPUs (AMD EPYC).", "Our DFT code, PBEsol+U single point, 5 runs (20 atoms, spin-polarised): from 5 s (36 k-points) to 14 s (150 k-points) on 4 vCPUs (AMD EPYC), summing to 36 s.", "Our DFT code, PBEsol+U search for the lowest filling of the orbitals, 2 runs (20 atoms, 8 k-points, spin-polarised, light settings): 3 to 6 s each on 4 vCPUs (AMD EPYC).", "Our DFT code, PBEsol+U relaxation (20 atoms, 36 k-points, spin-polarised, 5 steps): 10 s on 4 vCPUs (AMD EPYC).", "Our DFT code, PBEsol+U single point with band energies, 2 runs (20 atoms, 150 k-points, spin-polarised): 7 s (bands at 17 k-points) and 10 s (bands at 45 k-points) on 16 vCPUs (AMD EPYC).", "Our DFT code, PBEsol+U DFPT Γ-point phonons, permittivity and Born charges with their ground state (20 atoms, 64 k-points, 64-point k-mesh for the field's response in a reduced basis, spin-polarised): 24 min on 16 vCPUs (Intel Xeon).", "Together these used 20 vCPU-hours."]}}